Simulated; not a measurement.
{"formula": "BaHgSe2", "space_group": "Pmc2_1", "property": "point defect", "of": {"defect": "La on Hg's site", "site": ["Hg", "2b", 0.5, 0.1433, 0.5066]}, "method": {"name": "HSE06 supercell at one k-point, with the atoms held where r²SCAN+rVV10 left them after a search in PBEsol, and corrected for its size", "program": "VASP 6.6.1, with our DFT code for the band gap and the permittivities, and pydefect 0.10.1 for the correction"}, "notes": ["Charges from +1 to −1 were calculated, in a supercell of 64 atoms whose images lie 11.6 Å apart. There, at one mean-value k-point, away from Γ, VASP relaxed twelve defect structures with PBEsol, and then, with r²SCAN+rVV10, the best at each charge that the defect held. A relaxation stops, often at its first step in the second functional, once it is predicted to gain under 4 meV more in the first or 8 meV in the second, and that gain is counted. One that runs out of steps may have up to 50 meV left. The size correction (after Kumagai and Oba) uses a static permittivity of 13.6 to 16.4 by axis. Of two sites it is on the one that is lowest at a charge of +1, by 0.24 eV in PBEsol. Its other charges were started only there, and on another site its levels may differ.", "Where La has a partly filled d or f shell, its levels are less sure, since its structures and spins come from semilocal functionals, and a hybrid too can misplace such a shell.", "Only the nearest neighbours are listed, so longer bonds may be left out.", "A shallow level's depth isn't the hybrid's own, since the model takes its mass and permittivity from the study in r²SCAN.", "The remaining notes are on the crystal's structure and ground state.", "Without spin–orbit coupling, a narrow gap in r²SCAN+rVV10 of a compound of Sb, Te, Hg or Tl can be too wide as well as too narrow."], "caution": "Some of these results are doubtful; see the notes after them.", "values": {"host_band_gap_eV": 1.56, "stable_charges": [1, 0], "further_charges_may_be_stable": true, "transition_levels": [{"charges": "+1/0", "above_valence_band_eV": 1.54, "below_conduction_band_eV": 0.02, "kind": "shallow donor"}]}, "structure": {"cell": {"a": 4.374, "b": 14.906, "c": 7.608}, "sites": [["Ba", "2a", 0, 0.1012, 0], ["Ba", "2a", 0, 0.3916, 0.3201], ["Hg", "2b", 0.5, 0.1433, 0.5066], ["Hg", "2b", 0.5, 0.3515, 0.8395], ["Se", "2a", 0, 0.2263, 0.621], ["Se", "2b", 0.5, 0.0164, 0.2755], ["Se", "2b", 0.5, 0.2603, 0.1116], ["Se", "2b", 0.5, 0.4701, 0.6113]], "relaxed_in": "r²SCAN+rVV10", "starting_structure": "a measured one from the Crystallography Open Database"}, "ground_state": {"method": "r²SCAN+rVV10", "program": "our DFT code", "energy_above_hull_meV_per_atom": 0, "magnetic_order": "none"}, "notes_on_the_results": {"notes": ["VASP then ran HSE06 on three of the defect's structures and on the perfect cell, with the atoms held. Those are the states that were stable in r²SCAN or might become so, with any other spin that lay lowest in PBEsol but that neither of the two could hold, and the hybrid hasn't tested any other charge. The valence-band top is the perfect cell's highest level, moved by r²SCAN's step from its k-point to the true top, and the gap of 1.6 eV is HSE06's by our DFT code. These values leave out spin–orbit coupling, which narrows the ground state's gap by 0.08 eV.", "The study in r²SCAN has these doubts. At a charge of −1, but for the move of the conduction-band bottom to HSE06's, electrons are bound hardly more deeply than in the perfect crystal, if at all, and may lie on the host. So that charge isn't counted. Whether a charge more negative than +1 is stable isn't known, since that turns on an energy that this method can't give. The hybrid ran only on its structures, so a level beside a charge of −1 isn't settled here either.", "As the Fermi level rises through the gap, the defect's charge goes from +1 to 0. (+1/0) is shallow: no deeper state of its electron was found, and a hydrogen-like model with a calculated band mass of 0.35 free-electron masses binds it by roughly 0.023 eV. No negative state was found to be stable in the gap (though −1 misses by under 0.01 eV).", "Counting from the valence-band top, the study from r²SCAN+rVV10's energies, in the same gap, has (+1/−1) at 1.43 eV. Not all of that study's levels are settled.", "At a charge of +1, it has 5 Se at 2.81 to 3.14 Å, where Hg had 4 Se at 2.58 to 3.14 Å."], "on_the_method": {"known_error": "Twenty donors' levels were 0.13 eV from measured ones on average, but the eight deeper than 0.1 eV were 0.3 off and the worst 1.2."}}, "run_times": {"this_property": ["Our DFT code, r²SCAN single point, 2 runs (16 atoms): 19 s (24 k-points) and 53 s (80 k-points) on 4 vCPUs (AMD EPYC).", "Our DFT code, r²SCAN single point with band energies (16 atoms, 24 k-points, bands at 44 k-points): 22 s on 16 vCPUs (Intel Xeon).", "Our DFT code, r²SCAN single point with band energies, 2 runs (16 atoms, 24 k-points): 22 s (bands at 7 k-points) and 26 s (bands at 8 k-points) on 4 vCPUs (AMD EPYC).", "Our DFT code, HSE06 single point with band energies (16 atoms, 30 k-points, bands at 2 k-points): 3.6 min on 32 vCPUs (Intel Xeon).", "Our DFT code, r²SCAN single point with band energies (16 atoms, 40 k-points, bands at 4 k-points): 28 s on 4 vCPUs (AMD EPYC).", "Our DFT code, r²SCAN DFPT Γ-point phonons, permittivity and Born charges with their ground state (16 atoms, 60 k-points, 180-point k-mesh for the density and further k-points of its own for the field's response): 4.5 min on 16 vCPUs (AMD EPYC).", "pydefect, finite-size charge corrections, 14 runs: 2 to 3 s each on 4 vCPUs, summing to 30 s.", "Its runs, timed or not, include those on the perfect crystal, and the semilocal search for the defect's structures."]}}